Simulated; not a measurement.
{"formula": "YAg2Sn3Se6", "space_group": "C2/m", "property": "Bader charges", "method": {"name": "r²SCAN+rVV10, with Bader's analysis of the density", "program": "our DFT code", "known_error": "In our tests on over 100 crystals, our DFT code's and VASP's mean charges of an element differed by 0.01 e in the median, and by about 0.3 e at most, in perchlorates, where our DFT code's match a calculation with all the electrons."}, "notes": ["A Bader charge is not an oxidation state: in a salt it's usually smaller, and in an alloy it also counts how the atoms share the space.", "Our own script averages the atoms' charges, and gives any maximum of the density on a bond between two like atoms of a non-metal or metalloid to those atoms.", "Electrons between the atoms, as in an electride, count as an atom's unless the density has a maximum there.", "The values leave out spin–orbit coupling."], "values": {"mean_charges_e": {"Ag": 0.39, "Y": 1.93, "Sn": 0.99, "Se": -0.95}, "mean_basin_volumes_Å3": {"Ag": 20.0, "Y": 15.3, "Sn": 22.0, "Se": 29.0}}, "structure": {"cell": {"a": 7.054, "b": 12.281, "c": 7.205, "beta": 108.93}, "sites": [["Ag", "4g", 0, 0.3301, 0], ["Y", "2a", 0, 0, 0], ["Sn", "2d", 0, 0.5, 0.5], ["Sn", "4h", 0, 0.1628, 0.5], ["Se", "4i", 0.2481, 0, 0.7544], ["Se", "8j", 0.2465, 0.1642, 0.2379]], "relaxed_in": "r²SCAN+rVV10", "starting_structure": "a calculated one from the Alexandria database"}, "ground_state": {"method": "r²SCAN+rVV10", "program": "our DFT code", "energy_above_hull_meV_per_atom": 60, "magnetic_order": "none"}, "notes_on_the_results": {"notes": ["The remaining notes are on the crystal's structure and ground state.", "The ground state's Fermi level lies about 0.7 eV below a gap of about 0.4 eV, with 1 hole between them for every 12 atoms."]}, "run_times": {"this_property": ["Our DFT code, r²SCAN+rVV10 single point with Bader charges (12 atoms, 288 k-points): 21 s on 16 vCPUs (AMD EPYC)."]}}